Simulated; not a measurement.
{"formula": "LaPt5Si3", "space_group": "Cmcm", "property": "electric field gradients and quadrupole couplings", "method": {"name": "r²SCAN", "program": "dft", "known_error": "These runs use's own PAW data, which differ from the ground state's."}, "notes": ["The gradients are for atoms at rest. Vzz is the tensor's principal value of largest size. A coupling is the size of eQVzz/h, for the isotope's tabulated quadrupole moment Q (Stone, IAEA, INDC(NDS)-0833, 2021). A site's number counts its element's sites in the structure's order.", "Spin–orbit coupling is left out, which can move the gradients at and beside Pt. In our tests it moved some heavy elements' by next to nothing, and Bi's in Bi₂Se₃ by over half."], "caution": "Some of these results are doubtful; see the notes after them.", "values": {"sites": {"La": {"Vzz_1e21_V_per_m2": 0.77, "asymmetry": 0.94, "isotope": "139La", "quadrupole_coupling_size_MHz": 3.84, "highest_NQR_line_MHz": 0.744}, "Pt1": {"Vzz_1e21_V_per_m2": 8.66, "asymmetry": 0.32, "Vzz_axis": "at 61° to its shortest bond (to Si)"}, "Pt2": {"Vzz_1e21_V_per_m2": -13.8, "asymmetry": 0.39, "Vzz_axis": "at 25° to its shortest bond (to Si)"}, "Pt3": {"Vzz_1e21_V_per_m2": -19.3, "asymmetry": 0.74, "Vzz_axis": "along c (towards a neighbouring Pt)"}, "Si1": {"Vzz_1e21_V_per_m2": 2.06, "asymmetry": 0.34}, "Si2": {"Vzz_1e21_V_per_m2": -3.4, "asymmetry": 0.18}}}, "structure": {"cell": {"a": 3.938, "b": 12.447, "c": 12.737}, "sites": [["La", "4c", 0, 0.1567, 0.25], ["Pt", "4a", 0, 0, 0], ["Pt", "8f", 0, 0.2087, 0.5812], ["Pt", "8f", 0, 0.4521, 0.1455], ["Si", "4c", 0, 0.8847, 0.25], ["Si", "8f", 0, 0.3857, 0.5372]], "relaxed_in": "r²SCAN", "starting_structure": "a calculated one from the Alexandria database"}, "ground_state": {"method": "r²SCAN", "program": "dft", "energy_above_hull_meV_per_atom": 67, "magnetic_order": "none"}, "notes_on_the_results": {"notes": ["By Löwdin's projections in the DFT code, Pt1's d orbitals hold 8.99 electrons, and dxy + dx²−y² − (dxz + dyz)/2 − dz² is −0.10, with z along the axis of Vzz; Pt2's d orbitals hold 9.00 electrons, and dxy + dx²−y² − (dxz + dyz)/2 − dz² is +0.12, with z along the axis of Vzz; Pt3's d orbitals hold 8.98 electrons, and dxy + dx²−y² − (dxz + dyz)/2 − dz² is +0.04, with z along the axis of Vzz. These counts move charge from anions to cations, so they compare only between sites with like neighbours, and to about 0.03 electron. A positive imbalance makes Vzz more positive, but uneven p orbitals, which aren't counted, often outweigh it.", "The gradient at Pt1, Pt2 and Pt3 is what is left of large parts that cancel.", "At La, Si1 and Si2, a coarser mesh of k-points may change the gradient by up to a quarter, or by 0.04 × 10²¹ V/m² where it is small.", "We haven't compared a gradient at Pt1, Pt2 and Pt3 with measurement, so the known error doesn't cover it.", "Where the asymmetry is near 1, Vzz's sign and axis say little."]}, "run_times": {"this_property": ["r²SCAN single point with electric field gradients (18 atoms, 640 k-points): 2.6 min on 4 vCPUs (Intel Xeon).", "r²SCAN single point with electric field gradients on a coarser k-mesh as a check (18 atoms, 324 k-points): 1.8 min on 4 vCPUs (Intel Xeon).", "r²SCAN single point (18 atoms, 324 k-points): 25 s on 16 vCPUs (AMD EPYC).", "Together these used 24 vCPU-minutes."]}}